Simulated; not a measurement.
{"formula": "La3Pd3Bi4", "space_group": "I-43d", "property": "plasma frequency and Fermi velocity", "method": {"name": "r²SCAN+rVV10", "program": "The DFT code and BoltzTraP2 26.3.1", "known_error": "In our tests on 28 metals, its plasma frequencies missed the measured ones by 13% in the median and were mostly too high, most of all in the magnets Fe and FeSn, at 1.7 and 2.6 times the measured."}, "notes": ["BoltzTraP2 interpolated the bands from 286 irreducible k-points. The sums over the Fermi surface are at 300 K, without spin–orbit coupling. The plasma frequency is Drude's, unscreened. All electrons are taken to have one mean free path λ, which isn't calculated. Correlations that make electrons heavier are left out."], "values": {"plasma_frequency_eV": 1.62, "rms_fermi_velocity_1e5_m_per_s": 1.94, "resistivity_times_mean_free_path_1e-16_ohm_m2": 40.0}, "structure": {"cell": {"a": 10.164}, "sites": [["La", "12a", 0.375, 0, 0.25], ["Pd", "12b", 0.875, 0, 0.25], ["Bi", "16c", 0.0829, 0.0829, 0.0829]], "relaxed_in": "r²SCAN+rVV10", "starting_structure": "a calculated one from the Alexandria database"}, "ground_state": {"method": "r²SCAN+rVV10", "program": "dft", "energy_above_hull_meV_per_atom": 16, "magnetic_order": "none"}, "notes_on_the_results": {"notes": ["On their own k-mesh, these sums have 0.70 states per eV and atom at the Fermi level."]}, "run_times": {"this_property": ["r²SCAN+rVV10 single point with band energies, 9 runs (20 atoms, 5×5×5 k-mesh): from 32 s (bands at 16 k-points) to 6.6 min (bands at 320 k-points) on 16 vCPUs (Intel Xeon), summing to 32 min.", "BoltzTraP2, band interpolation and Boltzmann transport, 5 runs (20 atoms, 9 bands): from 3 s (29 irreducible k-points) to 7 s (286 irreducible k-points) on 4 vCPUs (AMD EPYC), summing to 24 s.", "Together these used 8.5 vCPU-hours."]}}